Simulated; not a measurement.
{"formula": "IrPt2Ge4", "space_group": "C2/m", "property": "electric field gradients and quadrupole couplings", "method": {"name": "r²SCAN", "program": "dft", "known_error": "These runs use's own PAW data, which differ from the ground state's."}, "notes": ["The gradients are for atoms at rest. Vzz is the tensor's principal value of largest size. A coupling is the size of eQVzz/h, for the isotope's tabulated quadrupole moment Q (Stone, IAEA, INDC(NDS)-0833, 2021). A site's number counts its element's sites in the structure's order.", "Spin–orbit coupling is left out, which can move the gradients at and beside Ir and Pt. In our tests it moved some heavy elements' by next to nothing, and Bi's in Bi₂Se₃ by over half.", "We haven't compared a gradient at Pt with measurement, so the known error doesn't cover it."], "caution": "Some of these results are doubtful; see the notes after them.", "structure": {"cell": {"a": 12.179, "b": 3.471, "c": 6.26, "beta": 116.15}, "sites": [["Ir", "2a", 0, 0, 0], ["Pt", "4i", 0.2606, 0, 0.3058], ["Ge", "4i", 0.0874, 0, 0.4458], ["Ge", "4i", 0.3611, 0, 0.0334]], "relaxed_in": "r²SCAN", "starting_structure": "a calculated one from the Alexandria database"}, "values": {"sites": {"Ir": {"Vzz_1e21_V_per_m2": 21.8, "asymmetry": 0.75, "Vzz_axis": "along b", "isotope": "191Ir", "quadrupole_coupling_size_MHz": 430, "highest_NQR_line_MHz": 234}, "Pt": {"Vzz_1e21_V_per_m2": 17.4, "asymmetry": 0.67}, "Ge1": {"Vzz_1e21_V_per_m2": 11.1, "asymmetry": 0.27, "isotope": "73Ge", "quadrupole_coupling_size_MHz": 52.4, "highest_NQR_line_MHz": 8.69}, "Ge2": {"Vzz_1e21_V_per_m2": 9.11, "asymmetry": 1.0, "isotope": "73Ge", "quadrupole_coupling_size_MHz": 43.2, "highest_NQR_line_MHz": 6.58}}}, "ground_state": {"method": "r²SCAN", "program": "dft", "energy_above_hull_meV_per_atom": 38, "magnetic_order": "none"}, "notes_on_the_results": {"notes": ["By Löwdin's projections in the DFT code, Ir's d orbitals hold 8.13 electrons, and dxy + dx²−y² − (dxz + dyz)/2 − dz² is −0.07, with z along the axis of Vzz. These counts move charge from anions to cations, so they compare only between sites with like neighbours, and to about 0.03 electron. A positive imbalance makes Vzz more positive, but uneven p orbitals, which aren't counted, often outweigh it.", "The gradient at Pt is what is left of large parts that cancel.", "The gradient at Ir is less sure than the known error says.", "At Pt, Ge1 and Ge2, a coarser mesh of k-points may change the gradient by up to a quarter, or by 0.04 × 10²¹ V/m² where it is small.", "Where the asymmetry is near 1, Vzz's sign and axis say little."]}, "run_times": {"this_property": ["r²SCAN single point with electric field gradients (7 atoms, 3,645 k-points): 80 s on 16 vCPUs (Intel Xeon).", "r²SCAN single point with electric field gradients on a coarser k-mesh as a check (7 atoms, 1,600 k-points): 2.1 min on 4 vCPUs (Intel Xeon).", "r²SCAN single point (7 atoms, 768 k-points): 16 s on 16 vCPUs (AMD EPYC).", "Together these used 34 vCPU-minutes."]}}